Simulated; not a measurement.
{"title": "A matched pair for the selective deposition of Mo: MoO₂Cl₂, with aniline as the inhibitor, on Mo(110) and on dried SiO₂", "precursor": "MoO₂Cl₂ [dichlorodioxomolybdenum]", "inhibitor": "aniline", "co-reactant": "H₂ [hydrogen]", "series": ["Selective deposition: MoO₂Cl₂ [dichlorodioxomolybdenum], after aniline, on two surfaces. The first is bare Mo(110), and the second is each member in turn"], "method": "Plane-wave PAW DFT, on periodic slabs. Learned potentials quenched any glass and proposed the poses and paths, and r²SCAN+rVV10 refined the lowest, so it gives the structures, bond lengths and charges. The other functionals' energies are single points on those structures, with hybrids only where the slab has a gap. A lower pose or path may exist, and only a few sorts of first reaction were searched. On a layer those were up to three sorts at what is left of the surface, and one attack on the inhibitor.", "known_errors": "Such calculations failed our test of whether they predict a measured selectivity. A kinetic rule, which we fixed beforehand, turned their energies into a call of growth on one surface, on the other, or with no selectivity. It was right for 22 of 50 published cases (44%), where always saying “no selectivity” is right for 25. Of the 25 selective cases it got 6 and had 3 backwards, and it called 9 of the other 25 selective. Where all the functionals agreed it was right for 19 of 38. On 24 further cases it got 11, as does that same guess. This tests the slabs, the energies and that rule together, and says nothing of any one energy's accuracy. The simpler comparisons of rates that are given here weren't tested themselves, and neither they nor the methods' agreement should be read as a forecast of whether or where a film grows. Each surface is one small, ideal patch, which is taken to stay as it is. A rate is that of the most reactive site that was found, however scarce, so a face with few such sites can seem as reactive as one with many. Steps, grain boundaries, dirt, later reactions, the precursor's decomposition in the gas and the growth of nuclei are left out, so a ratio of first steps' rates isn't a film's selectivity. This method's transition states missed our check against measurements: r²SCAN+rVV10 put 18 of 19, mostly of small molecules on silicon and metals, lower against the gas than experiments do, and was off by 0.38 eV on average (76% of their mean size, or 3.7 decades in a rate at 250 °C), and rev-vdW-DF2 by 0.30 eV (59%). A second check judged r²SCAN+rVV10's mean errors by pass marks that we fixed beforehand. Its measurements are mostly of small molecules, and its desorptions mostly of weakly bound ones, near 200 K. The 55 free-energy barriers to desorption from metals were 22% off, mostly too high, which passes, but is no better than guessing one value for all (rev-vdW-DF2 was 30% off, mostly too low, and misses). Without Au and Ag r²SCAN+rVV10's error is 32%, which would miss. The 31 on bare oxides and graphite were 18% off, which passes (rev-vdW-DF2 was 29% off, and misses). The 20 prefactors of desorption were 1.5 decades off, mostly too high, which only just passes, but is no better than guessing one value for all. The 16 free-energy barriers to a first reaction on metals were 26% off, mostly too low, which misses (rev-vdW-DF2 was 26% off, mostly too low, and misses). The 14 free-energy barriers to a layer's decomposition on metals were 51% off, mostly too high, which misses, and is no better than guessing one value for all (rev-vdW-DF2 was 50% off, and misses). The worst was four times too high, in a perfect layer that left its fragments no free site, and 3 more layers gave no value. The 10 chances that a precursor reacts at a collision were 4.2 decades off, too high in 8, which misses, and is no better than guessing one value for all (rev-vdW-DF2 was 4.0 decades off, too high in 8, and misses). About half of those references are our estimates from the dose that saturates a face, whereas the calculation is for its best site. The 12 chances that H₂ or CH₄ reacts at a collision with a metal were 1.6 decades off, too high in 12, which passes (rev-vdW-DF2 was 1.0 decades off, too high in 10, and passes). The 43 full layers' densities were 27% off, which misses. On metals the outcome was right for 42 of 43 molecules that react on heating, and 18 of 27 that leave whole, which misses. Another 5 of its slowest cases hadn't ended. No rate was checked for a precursor of Mo, Ru or Hf, on a native oxide, or for any precursor on a layer. The dried SiO₂ slab isn't in its lowest form. The values here count from the slab as it was prepared, unless they say otherwise. ", "definitions": "Energies are electronic ones, in eV, with no zero-point term. A binding energy, a top and a reaction energy count from the surface and the molecule apart, and are negative where they lie lower. A reaction's top is its highest saddle, or what stands in for one, and its products may lie higher still. Its barrier is that top above the whole molecule's bound state, as it's given. No barrier was searched between that state and the gas or a path's start, so the desorption barrier is taken as the binding's size. A reaction's values are those of the site where its path was followed, and its product may lie lower at another. A table of the fastest reaction's rates takes each method's own fastest at each temperature. But on a layer each reaction's way in from the gas was followed too, and gives the top where it's the harder step. A layer's loss counts from the intact layer, with any co-reactant apart. It's that of one of the better-held molecules, so a weaker one may go sooner, and the last ones later. A method that has no value for it is given r²SCAN+rVV10's in the fates. Those and the uptakes are a freshly dosed layer's, before any co-reactant. A star marks what is bound to the surface, and ·H a molecule or ligand that has taken up a hydrogen.", "rates": {"about": "Rates are by transition-state theory, from each named method's energies on r²SCAN+rVV10's structures, with a value for each temperature. The spread is the range of the methods' logarithms. rev-vdW-DF2 and optB88-vdW are close kin, so their agreement shows little. Gases are ideal, with their translation, rigid rotation, symmetry number and spin. Calculated vibrations are r²SCAN+rVV10's harmonic ones, of the whole molecule and of the surface's light atoms that it engages. A small imaginary one counts as real, and any under 50 cm⁻¹ is raised to that. Vibrations from the clean face are r²SCAN+rVV10's harmonic ones for the same sort of state without the inhibitor, so they leave out any entropy that crowding takes. Estimated vibrations come from a rule of ours, which turns a gas's rigid motions into soft vibrations and is fitted to calculated ones, so their prefactors are only typical ones. On 919 calculated states, most of them outside that fit, it misses the free energy's thermal part by 12% on average (about 13-fold in a rate at 280 °C), and by far more with bulky ligands, so it's shifted to match a like calculated state where there is one. Every site is taken to cover 0.2 nm², to match the calculated one, to ignore its neighbours and to trap each molecule that strikes it while it's empty. Desorption follows from that by detailed balance. “At once” marks a constant over kT/h, about 10¹³ s⁻¹, where this theory fails and no spread is given. A reaction's rate is how fast an unreacted site is converted for good, if that were its only reaction. A product can fall back until its by-product leaves, or until a further step uses it up, which is assumed to take a second. Only the time that a site spends unreacted is counted, so a rate can exceed that step's. A reaction with no barrier, whose product lies below the bound molecule, is taken straight from the gas, with no wait as that molecule, so its rate is an upper limit. A layer's group that leaves as a molecule counts as lost only once it's in the gas. An H atom that splits off an arriving molecule on a metal is assumed not to return. The rate includes the wait for a molecule, so it can't exceed the collisions, and methods that all reach that limit may still differ on the barrier. Tunnelling, other conformers and a weakly bound molecule's free gliding are left out, so the spread isn't the whole error. These are single steps on an ideal face, and not rates of growth.", "celsius": [250, 400, 550], "pressures_Pa": {"precursor": 10, "inhibitor": 100, "co-reactant": 100}}, "surfaces": {"Mo(110)": {"is": "bare Mo(110)", "work_function_eV": {"r²SCAN+rVV10": 4.74}}, "dried SiO₂": {"is": "dried amorphous SiO₂, with strained, exposed Si and 1.4 free OH per nm²", "note": "This is one patch of 1.5 nm² of one glass, whose sites differ from each other and from other patches'. It has strained small rings, and hollows about 5 Å deep. Its two silanols are a vicinal pair, with no hydrogen bond. One top Si is strongly flattened, and may be unusually reactive.", "slab's_band_edges_from_the_vacuum_eV": {"r²SCAN+rVV10": {"highest_filled": -8.0, "lowest_empty": -2.2}, "HSE06-D3(BJ)": {"highest_filled": -8.93, "lowest_empty": -2.02}}}}, "precursor_on_the_clean_surfaces": {"Mo(110)": {"cell": "1.12 nm², 64 atoms before the gas, 3×3 k-points and 540 eV", "doubts": ["Some of these results are doubtful; see the notes after them."], "whole_molecule": {"held_by": "4 bonds between its Mo and the face's Mo, 4 bonds between its O and the face's Mo and 5 bonds between its Cl and the face's Mo", "shortest_distances_Å": {"its Mo to the face's Mo": 2.39, "its O to the face's Mo": 1.91, "its Cl to the face's Mo": 2.51}, "its_most_stretched_bond": "Mo–Cl, by 27%", "bader_charge_of_the_bound_molecule_e": -2.42, "binding_energy_eV": {"r²SCAN+rVV10": -5.06, "rev-vdW-DF2": -4.54, "optB88-vdW": -4.52, "spread": "0.54 eV (11%)"}, "vibrations": "calculated", "desorption": {"log10_prefactor_per_second_at_400_C": 17.6, "log10_rate_constant_per_second": {"r²SCAN+rVV10": [-30.1, -19.5, -12.7], "rev-vdW-DF2": [-25.1, -15.5, -9.5], "optB88-vdW": [-24.9, -15.4, -9.4], "spread": [5.2, 4.1, 3.3]}}}, "fastest_reaction_by_r²SCAN+rVV10_at_400_C": {"equation": "MoO₂Cl₂ → MoO₂Cl* + Cl*", "doubts": ["Some of these results are doubtful; see the notes after them."], "sort": "scission of its Mo–Cl bond", "bader_charge_of_the_gas's_atoms_at_its_end_e": -2.71, "reaction_energy_eV": {"r²SCAN+rVV10": -5.98, "rev-vdW-DF2": -5.35, "optB88-vdW": -5.3, "spread": "0.68 eV (11%)"}, "vibrations": "calculated", "notes_on_the_results": {"doubts": ["No barrier was found on the path to its product, so its rate is an upper limit.", "Its reaction energy is that of a lower form of the product, to which no way was calculated."]}}, "log10_rate_of_the_fastest_reaction_per_site_per_second": {"r²SCAN+rVV10": [4.2, 4.2, 4.1], "rev-vdW-DF2": [4.2, 4.2, 4.1], "optB88-vdW": [4.2, 4.2, 4.1], "spread": [0.0, 0.0, 0.0]}, "other_reactions": [{"equation": "MoO₂Cl₂ → MoOCl* + O* + Cl*, in which further bonds part too", "doubts": ["Some of these results are doubtful; see the notes after them."], "r²SCAN+rVV10": {"reaction_energy_eV": -6.15}, "notes_on_the_results": {"doubts": ["Another proposed path, which might be lower, came to nothing in DFT.", "One of its bonds parts where no saddle was located, so its saddle is that of another stage.", "Bonds other than its own changed too, and the energies include that."]}}], "notes_on_the_results": {"doubts": ["The bound molecule has a bond far longer than in the gas (Mo–Cl, by 27%), so it's only loosely called whole.", "The single point of the bound molecule has a force of 0.18 eV/Å, where the run that made its structure had 0.02. That run had no spin, and the single point has moments."]}}, "dried SiO₂": "It isn't given here."}, "inhibitor_on_the_clean_surfaces": {"Mo(110)": {"cell": "1.12 nm², 64 atoms before the gas, 3×3 k-points and 510 eV", "whole_molecule": {"held_by": "10 bonds between its C and the face's Mo and 1 bond between its N and the face's Mo", "shortest_distances_Å": {"its C to the face's Mo": 2.2, "its N to the face's Mo": 2.3}, "its_most_stretched_bond": "C–C, by 5%", "bader_charge_of_the_bound_molecule_e": -0.97, "binding_energy_eV": {"r²SCAN+rVV10": -3.47, "rev-vdW-DF2": -3.16, "optB88-vdW": -2.94, "spread": "0.53 eV (15%)"}, "vibrations": "calculated", "desorption": {"log10_prefactor_per_second_at_400_C": 18.8, "log10_rate_constant_per_second": {"r²SCAN+rVV10": [-14.3, -6.9, -2.2], "rev-vdW-DF2": [-11.3, -4.6, -0.3], "optB88-vdW": [-9.2, -2.9, 1.0], "spread": [5.1, 4.0, 3.2]}}}, "fastest_reaction_by_r²SCAN+rVV10_at_400_C": {"equation": "aniline → NHPh* + H*, by N–H scission", "doubts": ["Some of these results are doubtful; see the notes after them."], "sort": "scission of its N–H bond", "lengths_at_its_top_Å": {"N–H, parting": 1.4}, "bader_charge_of_the_gas's_atoms_at_its_end_e": -1.69, "barrier_eV": {"r²SCAN+rVV10": 0.92, "rev-vdW-DF2": 0.9, "optB88-vdW": 0.92, "spread": "0.02 eV (2%)"}, "top_eV": {"r²SCAN+rVV10": -2.55, "rev-vdW-DF2": -2.26, "optB88-vdW": -2.02, "spread": "0.53 eV (21%)"}, "vibrations": "calculated", "log10_prefactor_per_second_at_400_C": 13.5, "notes_on_the_results": {"doubts": ["By r²SCAN+rVV10 at 400 °C its H could return within a second, so its rate holds only if that H is carried off.", "Its reaction energy is that of a lower form of the product, to which no way was calculated."]}}, "other_reactions": [{"equation": "aniline → C₆H₆N* + H*, by C–H scission"}]}, "dried SiO₂": {"cell": "1.45 nm², 95 atoms before the gas, 1×1 k-points and 540 eV", "whole_molecule": {"held_by": "1 bond between its N and the face's Si and 1 hydrogen bond between its H and the face's O", "shortest_distances_Å": {"its N to the face's Si": 1.92, "its H to the face's O": 2.27}, "its_most_stretched_bond": "N–C, by 5%", "bader_charge_of_the_bound_molecule_e": 0.08, "binding_energy_eV": {"rev-vdW-DF2": -1.64, "optB88-vdW": -1.87, "HSE06-D3(BJ)": -1.85, "ωB97M-V": -1.86}, "vibrations": "calculated", "desorption": {"log10_prefactor_per_second_at_400_C": 18.2, "log10_rate_constant_per_second": {"rev-vdW-DF2": [4.0, 7.2, 9.2], "optB88-vdW": [1.9, 5.5, 7.8], "HSE06-D3(BJ)": [2.0, 5.6, 7.9], "ωB97M-V": [1.9, 5.6, 7.8]}}}, "fastest_reaction_by_r²SCAN+rVV10_at_400_C": {"equation": "aniline → NHPh* + H*, by N–H scission, opening one of the face's Si–O bonds", "doubts": ["Some of these results are doubtful; see the notes after them."], "sort": "scission of its N–H bond", "lengths_at_its_top_Å": {"N–H, parting": 1.1, "O–Si, parting": 2.35, "H–O, forming": 1.49, "N–Si, forming": 1.84}, "bader_charge_of_the_gas's_atoms_at_its_end_e": -0.11, "barrier_eV": {"r²SCAN+rVV10": 0.67, "rev-vdW-DF2": 0.6, "optB88-vdW": 0.65, "HSE06-D3(BJ)": 0.68, "ωB97M-V": 0.75, "spread": "0.15 eV (22%)"}, "top_eV": {"r²SCAN+rVV10": -1.11, "rev-vdW-DF2": -1.04, "optB88-vdW": -1.22, "HSE06-D3(BJ)": -1.17, "ωB97M-V": -1.11, "spread": "0.18 eV (16%)"}, "vibrations": "calculated", "log10_prefactor_per_second_at_400_C": 13.1, "notes_on_the_results": {"doubts": ["By r²SCAN+rVV10 at 400 °C its product mostly falls back, so its rate rests on the assumed further step, and would be higher if that is quicker."]}}}}, "inhibitor_layers": {"Mo(110)": {"form": "a layer of C₆H₆N from aniline, held by N–Mo and C–Mo bonds (aniline → C₆H₆N* + ½ H₂)", "molecules_in_the_cell": 4, "molecules_per_nm2": 2.6, "height_Å": 2.8, "bonds_to_the_face": {"N–Mo": {"for_each_molecule": 2.2, "mean_Å": 2.29}, "C–Mo": {"for_each_molecule": 9.5, "mean_Å": 2.43}}, "share_of_the_face_hidden_from_above": 0.93, "widest_opening_from_above_Å": 1.1, "widest_opening_with_one_missing_Å": 4.7, "energy_of_adding_the_first_eV": {"r²SCAN+rVV10": -3.3, "rev-vdW-DF2": -3.06, "optB88-vdW": -2.84, "spread": "0.46 eV (14%)"}, "loss_by_H₂": {"equation": "C₆H₆N* + H₂ → aniline + H*", "doubts": ["Some of these results are doubtful; see the notes after them."], "top_eV": {"r²SCAN+rVV10": 1.12, "rev-vdW-DF2": 1.14, "optB88-vdW": 1.23, "spread": "0.11 eV (10%)"}, "note": "In r²SCAN+rVV10 its top is crossed far faster than this, and the rate is set by the escape of what leaves.", "reaction_energy_with_the_by_product_adsorbed_eV": {"r²SCAN+rVV10": -0.27, "rev-vdW-DF2": -0.11, "optB88-vdW": -0.04, "spread": "0.23 eV (85%)"}, "reaction_energy_with_the_by_product_in_the_gas_eV": {"r²SCAN+rVV10": 2.42, "rev-vdW-DF2": 2.2, "optB88-vdW": 2.02, "spread": "0.40 eV (17%)"}, "the_same_with_the_product_settled_to_a_lower_form_which_the_rates_do_not_use_eV": {"r²SCAN+rVV10": 2.03, "rev-vdW-DF2": 1.83, "optB88-vdW": 1.66, "spread": "0.37 eV (18%)"}, "vibrations": "calculated", "notes_on_the_results": {"doubts": ["A stretch of its way has no located saddle, and a higher one may lie there.", "One of its bonds parts where no saddle was located, so its saddle is that of another stage.", "The layer is crowded, in that its weakest molecule gains 0.5 eV less than a lone one in r²SCAN+rVV10. Any one molecule's loss can relieve that, so a fast loss may only thin the layer."]}}}, "dried SiO₂": {"form": "a layer of C₆H₆N and H from aniline, held by N–Si bonds, in which each molecule has opened one of the face's own bonds (aniline → C₆H₆N* + H*)", "doubts": ["Some of these results are doubtful; see the notes after them."], "molecules_in_the_cell": 2, "molecules_per_nm2": 1.4, "height_Å": 2.9, "bonds_to_the_face": {"N–Si": {"for_each_molecule": 1.0, "mean_Å": 1.72}}, "hydrogen_bonds": {"the face's O–H to its N": {"for_each_molecule": 0.5, "mean_Å": 1.77}}, "share_of_the_face_hidden_from_above": 0.47, "widest_opening_from_above_Å": 5.3, "widest_opening_with_one_missing_Å": 9.9, "face's_protons_left_in_the_cell": {"O–H": 4}, "energy_of_adding_the_first_eV": {"r²SCAN+rVV10": -2.66, "rev-vdW-DF2": -2.34, "optB88-vdW": -2.59, "HSE06-D3(BJ)": -2.81, "ωB97M-V": -2.67, "spread": "0.47 eV (18%)"}, "loss_by_H₂": {"equation": "C₆H₆N* + H₂ → aniline + H*", "doubts": ["Some of these results are doubtful; see the notes after them."], "top_eV": {"r²SCAN+rVV10": 2.28, "rev-vdW-DF2": 2.25, "optB88-vdW": 2.3, "HSE06-D3(BJ)": 2.23, "ωB97M-V": 2.38, "spread": "0.15 eV (7%)"}, "reaction_energy_with_the_by_product_in_the_gas_eV": {"r²SCAN+rVV10": 1.2, "rev-vdW-DF2": 1.06, "optB88-vdW": 1.27, "HSE06-D3(BJ)": 1.15, "ωB97M-V": 1.19, "spread": "0.21 eV (17%)"}, "the_same_with_the_product_settled_to_a_lower_form_which_the_rates_do_not_use_eV": {"r²SCAN+rVV10": 0.96, "rev-vdW-DF2": 0.87, "optB88-vdW": 1.07, "HSE06-D3(BJ)": 0.94, "ωB97M-V": 0.94, "spread": "0.20 eV (21%)"}, "vibrations": "calculated", "notes_on_the_results": {"doubts": ["Another proposed path, which might be lower, came to nothing in DFT.", "A stretch of its way has no located saddle, and a higher one may lie there."]}}, "notes_on_the_results": {"doubts": ["The layer that we call full hides 47% of the face, not counting the face's own groups, and has an opening 5.3 Å wide. One more molecule can be added, and only our criterion on its energy stops the layer there.", "Its first molecule's energy is -2.66 eV in r²SCAN+rVV10, where the separate calculation of its reactions on the clean face gave -1.99, at another site or in another pose or cell.", "The layer with a hole lies 1.3 eV above the best packing of as many molecules, and one of its face's atoms is 2.4 Å from its place on the clean face. So the hole may be more reactive than a site that was never filled."]}}}, "precursor_on_a_full_layer": {"Mo(110)": {"cell": "1.54 nm², with 140 atoms in the slab and its layer, 2×2 k-points and a cutoff of 540 eV", "doubts": ["Some of these results are doubtful; see the notes after them."], "whole_molecule": {"held_by": "the charge that it has traded with the surface, with hydrogen bonding of its O to an inhibitor's H", "shortest_distances_Å": {"its O to an inhibitor's H": 1.97}, "height_of_its_Mo_above_the_undisturbed_layer's_highest_heavy_atom_Å": 2.9, "bader_charge_of_the_bound_molecule_e": -0.64, "binding_energy_eV": {"r²SCAN+rVV10": -1.15, "rev-vdW-DF2": -0.97, "optB88-vdW": -1.16, "spread": "0.19 eV (17%)"}, "vibrations": "estimated", "desorption": {"log10_prefactor_per_second_at_400_C": 16.4, "log10_rate_constant_per_second": {"r²SCAN+rVV10": [6.7, 8.9, 10.3], "rev-vdW-DF2": [8.4, 10.2, 11.3], "optB88-vdW": [6.6, 8.8, 10.2], "spread": [1.8, 1.4, 1.1]}}}, "fastest_reaction_by_r²SCAN+rVV10_at_400_C": {"equation": "[C₆H₅N]H* + MoO₂Cl₂ → [C₆H₅N]MoO₂Cl* + HCl, where the inhibitor's group is in square brackets", "sort": "an attack at the inhibitor's own N–H", "lengths_at_its_top_Å": {"N–H, parting": 1.59, "H–Cl, forming": 1.43, "Mo–N, forming": 1.98}, "barrier_eV": {"r²SCAN+rVV10": 1.6, "rev-vdW-DF2": 1.59, "optB88-vdW": 1.64, "spread": "0.05 eV (3%)"}, "top_eV": {"r²SCAN+rVV10": 0.45, "rev-vdW-DF2": 0.62, "optB88-vdW": 0.48, "spread": "0.17 eV (38%)"}, "reaction_energy_with_the_by_product_in_the_gas_eV": {"r²SCAN+rVV10": 0.08, "rev-vdW-DF2": 0.19, "optB88-vdW": 0.11, "spread": "0.11 eV"}, "desorption_barrier_of_the_by_product_eV": {"r²SCAN+rVV10": 0.6, "rev-vdW-DF2": 0.52, "optB88-vdW": 0.55, "spread": "0.08 eV (13%)"}, "vibrations": "estimated", "log10_prefactor_per_second_at_400_C": 11.5}, "log10_rate_of_the_fastest_reaction_per_site_per_second": {"r²SCAN+rVV10": [-3.3, -5.0, -4.3], "rev-vdW-DF2": [-7.8, -6.3, -5.3], "optB88-vdW": [-6.5, -5.3, -4.5], "spread": [4.5, 1.3, 1.0]}, "other_reactions": [{"equation": "MoO₂Cl₂ → MoOCl₂* + O*", "doubts": ["Some of these results are doubtful; see the notes after them."], "r²SCAN+rVV10": {"top_eV": -1.02, "reaction_energy_eV": -1.22}, "notes_on_the_results": {"doubts": ["At 400 °C its product mostly falls back.", "The search moved inhibitors by up to 1.8 Å across the face, and the energies include that. No barrier to those moves was calculated, so the layer may block more than this shows."]}}], "notes_on_the_results": {"doubts": ["The bound precursor is partly or wholly an ion, with no bond to the face or the layer. Such ions repel, so this binding holds only for about one to a cell, and doesn't show that they would fill the sites. No hybrid checked that transfer of charge, which semilocal functionals tend to overstate."]}}, "dried SiO₂": {"note": "These take the layer as given, though r²SCAN+rVV10 doesn't show it to stay at 400 or 550 °C.", "cell": "1.45 nm², with 123 atoms in the slab and its layer, 1×1 k-points and a cutoff of 540 eV", "whole_molecule": {"held_by": "bonding of its Mo to the face's O, hydrogen bonding of its O to the face's H and hydrogen bonding of its O to an inhibitor's H", "shortest_distances_Å": {"its O to an inhibitor's H": 2.27, "its O to the face's H": 1.84, "its Mo to the face's O": 2.33}, "height_of_its_Mo_above_the_undisturbed_layer's_highest_heavy_atom_Å": -0.3, "bader_charge_of_the_bound_molecule_e": -0.1, "binding_energy_eV": {"r²SCAN+rVV10": -0.79, "rev-vdW-DF2": -0.58, "optB88-vdW": -0.78, "HSE06-D3(BJ)": -0.82, "spread": "0.24 eV (30%)"}, "vibrations": "estimated", "desorption": {"log10_prefactor_per_second_at_400_C": 18.3, "log10_rate_constant_per_second": {"r²SCAN+rVV10": [11.4, 13.0, "at once"], "rev-vdW-DF2": ["at once", "at once", "at once"], "optB88-vdW": [11.5, 13.0, "at once"], "HSE06-D3(BJ)": [11.2, 12.8, "at once"]}}}, "fastest_reaction_by_r²SCAN+rVV10_at_400_C": {"equation": "[C₆H₅N]H* + MoO₂Cl₂ → [C₆H₅N]MoO₂Cl* + HCl, where the inhibitor's group is in square brackets", "sort": "an attack at the inhibitor's own N–H", "lengths_at_its_top_Å": {"N–H, parting": 1.38, "H–Cl, forming": 1.51, "Mo–N, forming": 2.07}, "barrier_eV": {"r²SCAN+rVV10": 1.28, "rev-vdW-DF2": 1.14, "optB88-vdW": 1.18, "HSE06-D3(BJ)": 1.25, "spread": "0.14 eV (11%)"}, "top_eV": {"r²SCAN+rVV10": 0.49, "rev-vdW-DF2": 0.56, "optB88-vdW": 0.39, "HSE06-D3(BJ)": 0.44, "spread": "0.17 eV (35%)"}, "reaction_energy_with_the_by_product_in_the_gas_eV": {"r²SCAN+rVV10": 0.35, "rev-vdW-DF2": 0.41, "optB88-vdW": 0.29, "HSE06-D3(BJ)": 0.26, "spread": "0.15 eV (43%)"}, "desorption_barrier_of_the_by_product_eV": {"r²SCAN+rVV10": 0.37, "rev-vdW-DF2": 0.32, "optB88-vdW": 0.4, "HSE06-D3(BJ)": 0.37, "spread": "0.08 eV (22%)"}, "vibrations": "estimated", "log10_prefactor_per_second_at_400_C": 13.2}, "log10_rate_of_the_fastest_reaction_per_site_per_second": {"r²SCAN+rVV10": [-3.3, -5.2, -4.4], "rev-vdW-DF2": [-5.5, -5.7, -4.9], "optB88-vdW": [-3.0, -4.5, -3.9], "HSE06-D3(BJ)": [-3.2, -4.8, -4.1], "spread": [2.5, 1.2, 1.0]}, "other_reactions": [{"equation": "MoO₂Cl₂ → MoO₂Cl₂*, with new covalent bonds", "r²SCAN+rVV10": {"reaction_energy_eV": -1.2}, "notes_on_the_results": {"doubts": ["At 400 °C its product mostly falls back."]}}]}}, "precursor_on_a_layer_with_one_molecule_missing": {"Mo(110)": {"cell": "1.54 nm², with 127 atoms in the slab and its layer, 2×2 k-points and a cutoff of 540 eV", "not_searched": ["No further reaction was searched, since in the learned potential the precursor reacts freely with the face itself."], "whole_molecule": {"held_by": "bonding of its Mo to the face's Mo, bonding of its O to the face's Mo and bonding of its Cl to the face's Mo", "shortest_distances_Å": {"its Mo to the face's Mo": 2.38, "its O to the face's Mo": 2.07}, "height_of_its_Mo_above_the_undisturbed_layer's_highest_heavy_atom_Å": -0.3, "bader_charge_of_the_bound_molecule_e": -2.29, "binding_energy_eV": {"r²SCAN+rVV10": -5.66, "rev-vdW-DF2": -5.1, "optB88-vdW": -5.16, "spread": "0.56 eV (10%)"}, "vibrations": "estimated", "desorption": {"log10_prefactor_per_second_at_400_C": 18.2, "log10_rate_constant_per_second": {"r²SCAN+rVV10": [-35.3, -23.4, -15.8], "rev-vdW-DF2": [-29.9, -19.2, -12.4], "optB88-vdW": [-30.5, -19.6, -12.8], "spread": [5.4, 4.2, 3.4]}}}, "fastest_reaction_by_r²SCAN+rVV10_at_400_C": {"equation": "MoO₂Cl₂ → MoO₂Cl* + Cl*", "doubts": ["Some of these results are doubtful; see the notes after them."], "sort": "scission of its Mo–Cl bond", "lengths_at_its_top_Å": {"Mo–Cl, parting": 2.71}, "barrier_eV": {"r²SCAN+rVV10": 0.11, "rev-vdW-DF2": 0.15, "optB88-vdW": 0.15, "spread": "0.04 eV (36%)"}, "top_eV": {"r²SCAN+rVV10": -5.55, "rev-vdW-DF2": -4.96, "optB88-vdW": -5.02, "spread": "0.59 eV (11%)"}, "reaction_energy_eV": {"r²SCAN+rVV10": -5.62, "rev-vdW-DF2": -5.02, "optB88-vdW": -5.02, "spread": "0.60 eV (11%)"}, "vibrations": "from the clean face and estimated", "log10_prefactor_per_second_at_400_C": 13.2, "notes_on_the_results": {"doubts": ["By r²SCAN+rVV10 at 400 °C its product mostly falls back, so its rate rests on the assumed further step, and would be higher if that is quicker, as when its parts move apart on the metal or one of them desorbs."]}}, "log10_rate_of_the_fastest_reaction_per_site_per_second": {"r²SCAN+rVV10": [-0.4, -0.3, -0.3], "rev-vdW-DF2": [-0.8, -0.6, -0.5], "optB88-vdW": [-1.3, -1.0, -0.8], "spread": [0.9, 0.7, 0.5]}}, "dried SiO₂": {"note": "These take the layer as given, though r²SCAN+rVV10 doesn't show it to stay at 400 or 550 °C.", "cell": "1.45 nm², with 109 atoms in the slab and its layer, 1×1 k-points and a cutoff of 540 eV", "doubts": ["Some of these results are doubtful; see the notes after them."], "whole_molecule": {"held_by": "bonding of its O to the face's Si and hydrogen bonding of its O to the face's H", "shortest_distances_Å": {"its O to the face's H": 1.85, "its O to the face's Si": 1.79}, "height_of_its_Mo_above_the_undisturbed_layer's_highest_heavy_atom_Å": 0.1, "bader_charge_of_the_bound_molecule_e": -0.31, "binding_energy_eV": {"rev-vdW-DF2": -0.72, "optB88-vdW": -0.91, "HSE06-D3(BJ)": -0.75}, "vibrations": "estimated", "desorption": {"log10_prefactor_per_second_at_400_C": 17.3, "log10_rate_constant_per_second": {"rev-vdW-DF2": [11.7, 13.0, "at once"], "optB88-vdW": [9.9, 11.6, 12.6], "HSE06-D3(BJ)": [11.4, 12.7, "at once"]}}}, "fastest_reaction_by_r²SCAN+rVV10_at_400_C": {"equation": "MoO₂Cl₂ → MoO₂Cl₂*, with new covalent bonds", "doubts": ["Some of these results are doubtful; see the notes after them."], "sort": "a reaction in which the face's O–Si bond parts", "lengths_at_its_top_Å": {"O–Si, parting": 1.67, "O–Si, forming": 2.59}, "barrier_eV": {"r²SCAN+rVV10": 0.36, "rev-vdW-DF2": 0.33, "optB88-vdW": 0.32, "HSE06-D3(BJ)": 0.14, "spread": "0.22 eV (61%)"}, "top_eV": {"r²SCAN+rVV10": -0.49, "rev-vdW-DF2": -0.39, "optB88-vdW": -0.59, "HSE06-D3(BJ)": -0.62, "spread": "0.23 eV (47%)"}, "reaction_energy_eV": {"r²SCAN+rVV10": -2.13, "rev-vdW-DF2": -1.75, "optB88-vdW": -1.98, "HSE06-D3(BJ)": -2.22, "spread": "0.47 eV (22%)"}, "vibrations": "estimated", "log10_prefactor_per_second_at_400_C": 13.2, "notes_on_the_results": {"doubts": ["By r²SCAN+rVV10 at 400 °C its product mostly falls back, so its rate rests on the assumed further step, and would be higher if that is quicker.", "Its saddle is so flat that the precursor's and the reacting atoms' vibrations show no unstable mode, so it may be only a shoulder."]}}, "log10_rate_of_the_fastest_reaction_per_site_per_second": {"r²SCAN+rVV10": [3.0, 1.6, -1.0], "rev-vdW-DF2": [1.8, -1.1, -3.3], "optB88-vdW": [3.7, 0.6, -1.9], "HSE06-D3(BJ)": [3.9, 2.3, -0.5], "spread": [2.1, 3.4, 2.8]}, "other_reactions": [{"equation": "[C₆H₅N]H* + MoO₂Cl₂ → [C₆H₅N]MoO₂Cl* + HCl, where the inhibitor's group is in square brackets", "r²SCAN+rVV10": {"reaction_energy_with_the_by_product_in_the_gas_eV": 0.39}}, {"equation": "MoO₂Cl₂ → its products* (Mo–Cl parted)", "doubts": ["Some of these results are doubtful; see the notes after them."], "r²SCAN+rVV10": {"reaction_energy_eV": -1.2}, "notes_on_the_results": {"doubts": ["No barrier was found.", "At 400 °C its product mostly falls back.", "That nothing hinders its way from the gas is the learned potential's finding alone."]}}], "notes_on_the_results": {"doubts": ["D3's coefficients for Mo switch near these structures, by a step of about 0.10 eV for each such atom, so HSE06-D3(BJ)'s values are less sure."]}}}, "comparison": {"about": "These are calculated steps on ideal slabs, and no forecast of whether or where a film grows, even where the methods agree. A rule that we built on such steps called 22 of 50 published cases of selective deposition rightly (44%), where always saying “no selectivity” gets 25. What follows comes from the same states as the rates above. The precursor's uptake is how often an empty site gains it for at least a second. Where the bound molecule stays that long, every collision is assumed to count, less any that a calculated saddle before that state turns back. Otherwise it's the collisions times the chance of its likeliest reaction that leaves its central atom there. It has a range where a product can fall back or carry that atom off, or where the whole molecule, if it ignored its neighbours, would fill most sites but leaves within a second, as the further step that uses that state up takes a second or no time. Where r²SCAN+rVV10 has a by-product leave within that second, its calculated exit is the further step, and gives no range. By our own criterion the inhibitor stays where a lone molecule takes the layer's form within 100 s at 100 Pa, and then can't return to the gas within a second. A form that loses an H to a metal, or an acidic one to a bare metallic nitride's N or a metal's adsorbed O (whose hop to the metal is assumed), stays instead unless it's over 0.2 eV uphill in free energy, with that H adsorbed or gone as H₂ at 0.1 Pa, and always where we lack the H's energy. The layer is then taken to be complete, unless heat removes one of its molecules, or takes one over the top of a scission on a metal (other than a β hydrogen's), within a second, which may only thin it, and the precursor then has no rate. Nor has it where a form that wouldn't last crosses such a top, or loses one of two fragments other than H, sooner than it returns to the gas. Otherwise, where no form stays the surface is taken to be clean, though a few molecules may still break there, and where only another form does, whose layer wasn't calculated, the precursor has no rate. A layer is full by our own cut-off on what a further molecule gains, and a missing molecule's site is as it was before the inhibitor came. Further bonds, cross-links and reactions of a molecule's leftover ligands are left out, and only a few sorts of loss were searched. A form that has given off a by-product is assumed not to return, though on a hydroxylated oxide it might, by taking a neighbouring OH's proton.", "the_inhibitor's_fate": {"Mo(110)": {"note": "These leave out its decomposition, which has no calculated rate.", "r²SCAN+rVV10": ["stays unless it decomposes", "stays unless it decomposes", "stays unless it decomposes"], "rev-vdW-DF2": ["stays unless it decomposes", "stays unless it decomposes", "stays unless it decomposes"], "optB88-vdW": ["stays unless it decomposes", "stays unless it decomposes", "stays unless it decomposes"]}, "dried SiO₂": {"note": "These leave out its decomposition, which has no calculated rate.", "r²SCAN+rVV10": ["stays", "has no known fate (its layer's energies and a lone molecule's disagree)", "doesn't stay"], "rev-vdW-DF2": ["has no known fate (its layer's energies and a lone molecule's disagree)", "doesn't stay by the paths that were found", "doesn't stay"], "optB88-vdW": ["stays", "has no known fate (its layer's energies and a lone molecule's disagree)", "doesn't stay"], "HSE06-D3(BJ)": ["stays", "has no known fate (its layer's energies and a lone molecule's disagree)", "doesn't stay"], "ωB97M-V": ["stays", "has no known fate (its layer's energies and a lone molecule's disagree)", "doesn't stay"]}}, "at_400_C": {"the inhibitor": "By r²SCAN+rVV10, on Mo(110) the inhibitor stays unless it decomposes, and on dried SiO₂ it has no known fate (its layer's energies and a lone molecule's disagree). On Mo(110) no rate is given for the layer's loss by heat. By rev-vdW-DF2, on dried SiO₂ it doesn't stay by the paths that were found. The film's own surface is like Mo(110), so in this model further doses of the inhibitor would fare on the film as they do there."}}, "run_times": {"about": "Measured hours of all the calculations that this pair draws on, most of which other records share. A card is a GPU.", "programs": ["dft", "dft", "PET-MAD-S 1.6.0", "simple-dftd3 1.7"], "r²SCAN+rVV10": {"core_hours": 1011.84, "card_hours": 0.94}, "rev-vdW-DF2": {"core_hours": 139.19}, "optB88-vdW": {"core_hours": 134.02}, "HSE06-D3(BJ)": {"core_hours": 46.76}, "ωB97M-V": {"core_hours": 77.45}, "searches, and other runs": {"core_hours": 394.23, "card_hours": 0.23}}}